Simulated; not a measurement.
{"formula": "La4Co2Cu", "space_group": "Cmcm", "property": "magnetic ground state among collinear orders", "method": {"name": "r²SCAN", "program": "dft", "known_error": "On metals of V to Ni other than oxides and halides in our tests, it told rightly whether a magnet has a net moment or is an antiferromagnet in 82 of 96, made strong magnets' net moments 14% too large on average, and gave moments to 13 of 22 that have no magnetic order. Its competing phases and elements may have used any of our builds. Put on one zero, their energies agreed within 0.13 meV per atom in nine of ten, but about one magnetic run in fifty ended in another state."}, "notes": ["r²SCAN puts the magnetic metals Cr, Fe and Co too low in energy beside many of their compounds, so one that has been made can seem unstable, most of all where that element is among its competing phases."], "values": {"magnetic_order": "none", "kind_of_order_is_decided_in_this_method": true, "net_moment_μB_per_formula_unit": 0.0}, "structure": {"cell": {"a": 4.178, "b": 13.081, "c": 13.457}, "sites": [["La", "4a", 0, 0, 0], ["La", "4c", 0, 0.4447, 0.25], ["La", "8f", 0, 0.272, 0.6099], ["Co", "8f", 0, 0.3735, 0.0661], ["Cu", "4c", 0, 0.119, 0.25]], "relaxed_in": "r²SCAN", "starting_structure": "a calculated one from the Alexandria database"}, "ground_state": {"method": "r²SCAN", "program": "dft", "energy_above_hull_meV_per_atom": 138}, "notes_on_the_results": {"notes": ["No lower state came from starting with parallel or opposed spins."]}}